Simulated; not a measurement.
{"formula": "SrBe(OH)4", "space_group": "I4_1/acd", "property": "electric field gradients and quadrupole couplings", "method": {"name": "r²SCAN", "program": "dft", "known_error": "In our tests on 74 crystals, 83 quadrupole couplings of various elements lay typically 10% from the measured ones, and within 25% four times in five, though small ones can be far off."}, "notes": ["The gradients are for atoms at rest. Vzz is the tensor's principal value of largest size. A coupling is the size of eQVzz/h, for the isotope's tabulated quadrupole moment Q (Stone, IAEA, INDC(NDS)-0833, 2021). A site's number counts its element's sites in the structure's order.", "Our tests had no ²H. Where water or a CH₃, NH₃ or NH₄ group turns, a measured coupling is an average, and can be far smaller.", "The remaining notes are on the crystal's structure and ground state.", "The gap in r²SCAN is typically 20 to 30% too narrow, by our tests."], "caution": "Some of these results are doubtful; see the notes after them.", "values": {"sites": {"Sr1": {"Vzz_1e21_V_per_m2": 0.92, "asymmetry": 0.0, "isotope": "87Sr", "quadrupole_coupling_size_MHz": 6.77, "highest_NQR_line_MHz": 1.13}, "Sr2": {"Vzz_1e21_V_per_m2": 2.3, "asymmetry": 0.09, "isotope": "87Sr", "quadrupole_coupling_size_MHz": 16.9, "highest_NQR_line_MHz": 2.82}, "Be": {"Vzz_1e21_V_per_m2": -0.122, "asymmetry": 0.97, "isotope": "9Be", "quadrupole_coupling_size_MHz": 0.157, "highest_NQR_line_MHz": 0.09}, "O1": {"Vzz_1e21_V_per_m2": 14.1, "asymmetry": 0.17, "Vzz_axis": "towards a neighbouring H", "isotope": "17O", "quadrupole_coupling_size_MHz": 8.71, "highest_NQR_line_MHz": 2.6}, "O2": {"Vzz_1e21_V_per_m2": 13.4, "asymmetry": 0.17, "Vzz_axis": "towards a neighbouring H", "isotope": "17O", "quadrupole_coupling_size_MHz": 8.28, "highest_NQR_line_MHz": 2.47}, "H1": {"Vzz_1e21_V_per_m2": 4.57, "asymmetry": 0.03, "isotope": "2H", "quadrupole_coupling_size_MHz": 0.316, "highest_NQR_line_MHz": 0.239}, "H2": {"Vzz_1e21_V_per_m2": 4.54, "asymmetry": 0.02, "isotope": "2H", "quadrupole_coupling_size_MHz": 0.314, "highest_NQR_line_MHz": 0.237}}}, "structure": {"origin_choice": 2, "cell": {"a": 9.492, "c": 17.11}, "sites": [["Sr", "8a", 0, 0.25, 0.375], ["Sr", "8b", 0, 0.25, 0.125], ["Be", "16e", 0.0353, 0, 0.25], ["O", "32g", 0.0636, 0.0031, 0.8285], ["O", "32g", 0.1053, 0.1227, 0.0053], ["H", "32g", 0.1005, 0.0294, 0.984], ["H", "32g", 0.1633, 0.0111, 0.8196]], "relaxed_in": "r²SCAN", "starting_structure": "a measured one from the Crystallography Open Database"}, "ground_state": {"method": "r²SCAN", "program": "dft", "energy_above_hull_meV_per_atom": 0, "magnetic_order": "none"}, "notes_on_the_results": {"notes": ["By Löwdin's projections, O1's p orbital along the axis of Vzz holds 1.45 electrons, and the two across it 1.80 each on average; O2's p orbital along the axis of Vzz holds 1.45 electrons, and the two across it 1.80 each on average. These counts move charge from anions to cations, so they compare only between sites with like neighbours, and to about 0.03 electron. In our tests such counts followed large changes of a gradient, but not always those of about 10%.", "Where the asymmetry is near 1, Vzz's sign and axis say little."]}, "run_times": {"this_property": ["r²SCAN single point with electric field gradients (80 atoms, 75 k-points): 13 s on 16 vCPUs (AMD EPYC).", "r²SCAN single point (80 atoms, 75 k-points): 26 s on 16 vCPUs (AMD EPYC).", "Together these used 10 vCPU-minutes."]}}